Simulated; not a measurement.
{"formula": "Mn2Pd8In", "space_group": "C2/m", "property": "magnetic moments under pressure", "method": {"name": "r²SCAN, from cells of slightly less and more volume with the shape and atoms relaxed, at 0 K", "program": "dft", "known_error": "In our tests of r²SCAN on three strongly magnetic metals, the net moment's fall with pressure was within 12% of the measured one in two of them, but three times too small in YFe₂, and in 29 crystals whose d ln m/d ln V was 1 or more, another meta-GGA found no magnetic order in half, and typically differed by a factor of two in the rest."}, "notes": ["The remaining notes are on the crystal's structure and ground state.", "r²SCAN can give a metal moments that are too large, or that the real one lacks, and can choose the wrong order."], "structure": {"cell": {"a": 14.06, "b": 4.012, "c": 6.185, "beta": 105.45}, "sites": [["Mn", "4i", 0.2753, 0, 0.3532], ["Pd", "4i", 0.0972, 0, 0.4627], ["Pd", "4i", 0.1818, 0, 0.9156], ["Pd", "4i", 0.356, 0, 0.8031], ["Pd", "4i", 0.4556, 0, 0.2744], ["In", "2a", 0, 0, 0]], "relaxed_in": "r²SCAN", "starting_structure": "a calculated one from the Alexandria database"}, "values": {"log_moment_slope_with_log_volume": 0.33, "hydrostatic_bulk_modulus_GPa": 157}, "ground_state": {"method": "r²SCAN", "program": "dft", "energy_above_hull_meV_per_atom": 16, "magnetic_order": "antiferromagnetic"}, "notes_on_the_results": {"notes": ["With 2% less and more volume (steps of 0.02 in ln V), and the shape and atoms relaxed, in the same magnetic order, the pressure changes by +3.30 and −2.97 GPa, which is a bulk modulus of 157 GPa. Each 1% of volume changes a by 0.33%, b by 0.35% and c by 0.31%, and the angles too.", "The integral of the spin density's size, which is 0.85 μB per atom, changes by −0.67% when squeezed and by +0.64% when stretched, so d ln m/d ln V is 0.33."]}, "run_times": {"this_property": ["r²SCAN relaxation in a fixed cell, 9 runs (11 atoms, 576 k-points, spin-polarised): from 70 s (1 step) to 2.8 min (3 steps) on 16 vCPUs (Intel Xeon), summing to 19 min."]}}